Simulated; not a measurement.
{"formula": "Be2(BO3)(OH)", "space_group": "Pbca", "property": "relaxed structure and ground state", "method": {"name": "B3LYP", "program": "dft", "in_general": "The crystal is relaxed with density functional theory in a plane-wave PAW code, using B3LYP, a hybrid functional that was fitted to molecules, with a fifth of exact exchange, with spin. DFT starts from a learned potential's guess (PET-MAD or PET-OMat) where that lies near the starting structure, and from the starting structure too where the guess goes far. A few collinear magnetic orders are tried wherever a moment survives, and the relaxation keeps the starting symmetry unless such an order lowers it. All this is at 0 K, for perfectly ordered crystals, without zero-point energy, spin–orbit coupling, a Hubbard U or long-range dispersion forces. Here r²SCAN relaxes each crystal first and searches its magnetic orders. B3LYP then relaxes it again on a coarser k-mesh, and its energy is corrected to the usual mesh by the change that r²SCAN shows between the two. In HSE06, where we tested it, that leaves an error of about 2 meV per atom in an insulator, and up to 20 in a metal. Where both functionals give a crystal no moments and a gap of over 0.15 eV, and r²SCAN shows that the coarser mesh displaces its structure, that is corrected in the same way."}, "structure": {"cell": {"a": 4.441, "b": 9.916, "c": 12.288}, "sites": [["Be", "8c", 0.2237, 0.2409, 0.0678], ["Be", "8c", 0.2384, 0.0077, 0.1886], ["H", "8c", 0.0448, 0.178, 0.7201], ["B", "8c", 0.2265, 0.1109, 0.3911], ["O", "8c", 0.082, 0.6075, 0.1057], ["O", "8c", 0.1175, 0.69, 0.4633], ["O", "8c", 0.1201, 0.5417, 0.3119], ["O", "8c", 0.2058, 0.1531, 0.6709]], "relaxed_in": "B3LYP", "starting_structure": "a calculated one from the Materials Project", "before_relaxation": {"space_group": "Pbca", "cell": {"a": 4.431, "b": 9.731, "c": 12.124}, "sites": [["Be", "8c", 0.222, 0.2354, 0.068], ["Be", "8c", 0.2397, 0.0004, 0.1893], ["H", "8c", 0.0369, 0.1876, 0.7247], ["B", "8c", 0.2262, 0.1046, 0.3938], ["O", "8c", 0.0829, 0.5985, 0.1021], ["O", "8c", 0.118, 0.6865, 0.4662], ["O", "8c", 0.1188, 0.5357, 0.3127], ["O", "8c", 0.2042, 0.1638, 0.6757]]}}, "values": {"volume_Å3_per_atom": 8.45, "density_g_per_cm3": 2.3, "formation_energy_eV_per_atom": -2.622, "band_gap_eV": 7.9, "least_direct_gap_eV": 7.9, "magnetic_order": "none"}, "notes_on_the_results": {"notes": ["Relaxed Be₂(BO₃)(OH): space group Pbca, 64 atoms in the primitive cell, 8.45 Å³ per atom, 2.30 g/cm³", "Neighbours: Be1 and Be2 have 4 O at 1.62 to 1.67 Å [BeO₄ tetrahedron, angles 105 to 116°]. H has 1 O at 0.97 Å, and faces 1 O at 2.03 Å (O–H···O 158°). B has 3 O at 1.37 Å. O1, O2 and O3 have 1 B at 1.37 Å and 2 Be at 1.62 to 1.67 Å. O4 has 1 H at 0.97 Å and 2 Be at 1.63 and 1.65 Å (Be–O–Be 136°). The shortest Be–Be distance is 2.68 Å.", "Formation energy: −2.622 eV per atom, from hcp Be (space group P6_3/mmc), H₂ molecules, α-rhombohedral B (space group R-3m) and O₂ molecules.", "Magnetism: no moments.", "r²SCAN had relaxed the crystal to 8.19 Å³ per atom.", "Band gap (B3LYP): 7.90 eV, direct, at Γ. On this structure r²SCAN's gap is 6.36 eV, and direct."]}, "run_times": {"this_calculation": ["The learned potential PET-MAD, first guess at the structure, which DFT may not use (64 atoms): 17 s on 4 vCPUs (AMD EPYC).", "r²SCAN single point, 3 runs (64 atoms): from 12 s (72 k-points) to 46 s (20 k-points, spin-polarised) on 16 vCPUs, summing to 82 s.", "r²SCAN single point (64 atoms, 6 k-points): 23 s on 4 vCPUs (AMD EPYC).", "r²SCAN relaxation (64 atoms, 20 k-points, 6 steps): 9 s on 16 vCPUs (AMD EPYC).", "B3LYP relaxation (64 atoms, 6 k-points, 6 steps): 53 s on 16 vCPUs (AMD EPYC).", "r²SCAN single point with band energies, 2 runs (64 atoms, 20 k-points): 6 s (bands at 4 k-points) and 17 s (bands at 54 k-points) on 16 vCPUs (AMD EPYC).", "B3LYP single point (64 atoms, 12 k-points): 21 s on 16 vCPUs (AMD EPYC).", "Together these used 53 vCPU-minutes."]}}